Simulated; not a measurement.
{"formula": "La2SbSe5", "space_group": "Pbam", "property": "electric field gradients and quadrupole couplings", "method": {"name": "r²SCAN+rVV10", "program": "dft", "known_error": "In our tests on 74 crystals, 83 quadrupole couplings of various elements lay typically 10% from the measured ones, and within 25% four times in five, though small ones can be far off."}, "notes": ["The gradients are for atoms at rest. Vzz is the tensor's principal value of largest size. A coupling is the size of eQVzz/h, for the isotope's tabulated quadrupole moment Q (Stone, IAEA, INDC(NDS)-0833, 2021). A site's number counts its element's sites in the structure's order.", "Spin–orbit coupling is left out, which can move the gradients at and beside Sb. In our tests it moved some heavy elements' by next to nothing, and Bi's in Bi₂Se₃ by over half."], "caution": "Some of these results are doubtful; see the notes after them.", "values": {"sites": {"La": {"Vzz_1e21_V_per_m2": 4.79, "asymmetry": 0.84, "isotope": "139La", "quadrupole_coupling_size_MHz": 23.8, "highest_NQR_line_MHz": 4.72}, "Sb": {"Vzz_1e21_V_per_m2": -2.21, "asymmetry": 0.63, "Vzz_axis": "at 88° to its shortest bond (to Se)", "isotope": "121Sb", "quadrupole_coupling_size_MHz": 29.1, "highest_NQR_line_MHz": 8.17}, "Se1": {"Vzz_1e21_V_per_m2": 1.31, "asymmetry": 0.22}, "Se2": {"Vzz_1e21_V_per_m2": 24.3, "asymmetry": 0.65}, "Se3": {"Vzz_1e21_V_per_m2": 13.1, "asymmetry": 0.03}}}, "structure": {"cell": {"a": 8.068, "b": 11.865, "c": 4.3}, "sites": [["La", "4g", 0.0742, 0.3302, 0], ["Sb", "2b", 0, 0, 0.5], ["Se", "2d", 0, 0.5, 0.5], ["Se", "4g", 0.1971, 0.0666, 0], ["Se", "4h", 0.149, 0.7905, 0.5]], "relaxed_in": "r²SCAN+rVV10", "starting_structure": "a calculated one from the Alexandria database"}, "ground_state": {"method": "r²SCAN+rVV10", "program": "dft", "energy_above_hull_meV_per_atom": 8, "magnetic_order": "none"}, "notes_on_the_results": {"notes": ["By Löwdin's projections, Sb's p orbital along the axis of Vzz holds 0.85 electrons, and the two across it 0.82 each on average. These counts move charge from anions to cations, so they compare only between sites with like neighbours, and to about 0.03 electron. In our tests an imbalance of under 0.2 electron followed the gradient poorly.", "At La, Se1, Se2 and Se3, a coarser mesh of k-points may change the gradient by up to a quarter, or by 0.04 × 10²¹ V/m² where it is small.", "Where the asymmetry is near 1, Vzz's sign and axis say little."]}, "run_times": {"this_property": ["r²SCAN+rVV10 single point with electric field gradients, 2 runs (16 atoms): 19 s (216 k-points) and 31 s (440 k-points) on 16 vCPUs (AMD EPYC).", "r²SCAN+rVV10 single point (16 atoms, 216 k-points): 29 s on 16 vCPUs (AMD EPYC).", "Together these used 21 vCPU-minutes."]}}